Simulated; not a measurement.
{"formula": "La2Cu2O2TeS", "space_group": "P4mm", "property": "point defect", "of": {"defect": "La vacancy", "site": ["La", "1a", 0, 0, 0]}, "method": {"name": "HSE06 supercell at one k-point, with the atoms held where r²SCAN left them after a search in PBEsol, and corrected for its size", "program": "VASP 6.6.1, with our DFT code for the band gap and the permittivities, and pydefect 0.10.1 for the correction"}, "notes": ["At a charge of −1 or above, the vacancy's holes can bond the anions around it in many ways. So further starting structures brought those anions together, or moved one towards the empty site. The most promising new structures, if any, were also relaxed in r²SCAN, and count where it finds them clearly lower. A still lower one isn't ruled out. Much of the conduction-band bottom lies on La, whose 4f levels r²SCAN misplaces, so the defect's levels are less sure than usual.", "The remaining notes are on the crystal's structure and ground state.", "r²SCAN puts Cu's and Ag's filled d levels too high, so such a compound's gap is typically 0.6 to 1.1 eV too narrow, and can close.", "With spin–orbit coupling a gap in r²SCAN is usually too narrow, so it needn't be nearer the real one than the gap without."], "caution": "Some of these results are doubtful; see the notes after them.", "values": {"host_band_gap_eV": 2.3, "stable_charges": null, "transition_levels": [{"charges": "0/-1", "above_valence_band_eV": null, "below_conduction_band_eV": null}, {"charges": "-1/-2", "above_valence_band_eV": null, "below_conduction_band_eV": null}, {"charges": "-2/-3", "above_valence_band_eV": null, "below_conduction_band_eV": null}]}, "structure": {"cell": {"a": 4.075, "c": 9.011}, "sites": [["La", "1a", 0, 0, 0], ["La", "1b", 0.5, 0.5, 0.2725], ["Cu", "2c", 0.5, 0, 0.6798], ["O", "2c", 0.5, 0, 0.1371], ["Te", "1a", 0, 0, 0.488], ["S", "1b", 0.5, 0.5, 0.8194]], "relaxed_in": "r²SCAN", "starting_structure": "a calculated one from the Open Quantum Materials Database"}, "ground_state": {"method": "r²SCAN", "program": "our DFT code", "energy_above_hull_meV_per_atom": 25, "magnetic_order": "none"}, "notes_on_the_results": {"notes": ["Charges from +1 to −3 were calculated, in a supercell of 64 atoms whose images lie 11.5 Å apart. There, at one mean-value k-point, away from Γ, VASP relaxed 20 defect structures with PBEsol, and then, with r²SCAN, the best at each charge that the defect held. A relaxation stops, often at its first step in the second functional, once it is predicted to gain under 4 meV more in the first or 8 meV in the second, and that gain is counted. One that runs out of steps may have up to 50 meV left. The size correction (after Kumagai and Oba) uses a static permittivity of 17 to 23 by axis. Of two sites it is on the one that is lowest at a charge of −3, by 0.02 eV in PBEsol. Its other charges were started only there, and on another site its levels may differ.", "VASP then ran HSE06 on two of the defect's structures and on the perfect cell, with the atoms held. Those are the states that were stable in r²SCAN or might become so, and the hybrid hasn't tested any other charge. The valence-band top is the perfect cell's highest level, moved by r²SCAN's step from its k-point to the true top, and the gap of 2.3 eV is HSE06's by our DFT code. These values leave out spin–orbit coupling, which narrows the ground state's gap by 0.13 eV.", "As the Fermi level rises through the gap, the defect's charge seems to go from 0 to −1, then −2, then −3. (0/−1) isn't settled: at a charge of 0, a further hole may well be held like the one before it, but this method can't show by how much. (−1/−2) isn't settled: at a charge of −1, a further hole may well be held like the one before it, but this method can't show by how much. (−2/−3) isn't settled: at a charge of −2, no state was found that holds its hole, but with a calculated band mass of 0.91 free-electron masses that would be bound too tightly for a hydrogen-like model. It isn't known whether the defect can turn positive.", "Counting from the valence-band top, the study from r²SCAN's energies, in the same gap, has (0/−1) not settled; (−1/−2) not settled; (−2/−3) not settled. Not all of that study's levels are settled.", "At a charge of −3, its 4 nearest O (at first 2.38 Å away) move about 0.25 Å outwards.", "In HSE06 some of the charge is in a band at a charge of −2, so that state is left out.", "These further numbers aren't settled. A state at a charge of −2 isn't counted, since some of the charge is in a band. If it is counted, then by HSE06's own states, at −2 and −3, (−2/−3) lies 0.30 eV above the valence-band top. The energy of so spread a hole depends on the cell. At its one k-point, the perfect crystal's highest filled level lies 0.09 eV below the valence-band top, and the hole gains up to 0.11 eV by exchange with itself."], "on_the_method": {"known_error": "This sort of defect wasn't checked systematically, but donors' levels deeper than 0.1 eV were 0.3 eV from measured ones on average, and anion vacancies' 0.5 eV."}}, "run_times": {"this_property": ["Our DFT code, r²SCAN single point (8 atoms, 64 k-points): 10 s on 4 vCPUs (AMD EPYC).", "Our DFT code, HSE06 single point with band energies (8 atoms, 64 k-points, bands at 1 k-point): 45 s on 16 vCPUs (AMD EPYC).", "Our DFT code, r²SCAN single point with band energies (8 atoms, 128 k-points, bands at 4 k-points): 12 s on 4 vCPUs (AMD EPYC).", "Our DFT code, r²SCAN DFPT Γ-point phonons, permittivity and Born charges with their ground state (8 atoms, 100 k-points, 324-point k-mesh for the density and further k-points of its own for the field's response): 37 s on 16 vCPUs (AMD EPYC).", "pydefect, finite-size charge corrections, 22 runs: 2 to 3 s each on 4 vCPUs, summing to 52 s.", "Its runs, timed or not, include those on the perfect crystal, and the semilocal search for the defect's structures."]}}